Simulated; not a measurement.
{"formula": "Ta2RhGa3", "space_group": "P6_3/mmc", "property": "orbital make-up of the electronic states", "method": {"name": "r²SCAN, with Löwdin's projections of the states", "program": "our DFT code", "known_error": "In our tests on 61 crystals, our DFT code and VASP agreed within 0.05 eV on a centre and 1 point on a share nine times in ten, but another choice of orbitals often changes a share by 10 to 60% of itself, and typically moves a centre by 0.1 eV, or by 0.3 for an early metal's d and 0.7 for a metal's p."}, "notes": ["Our DFT code projects the states on free atoms' orbitals, made orthogonal by Löwdin's method, and our own script averages over energy, so counts and shares are approximate.", "A shell's centre is the mean energy of the middle 80% of its filled states, over all its element's atoms, and its marks are the means around their 10% and 90% points. Its count includes its share of the bonds, so a formally empty shell has one too.", "Energies are from the Fermi level, and states are counted down to −12 eV, or −17 for Ta 5d, Ga 4s and Ga 4p. A shell may have gaps between its marks, so its centre is a mean and needn't be a level. Weight in a distant band can pull a mark far out, and the centre too.", "Densities of states are of both spins, and are converged to about 5%, except beside narrow peaks and in dips. Those at the Fermi level are averaged over about 0.1 eV, so beside a steep edge they take in its tail.", "The rest of the states lies in shells that aren't named, such as most elements' outer s, or in no orbital, as between the atoms. Most metals' empty p shells aren't projected on, so their neighbours' counts and shares take in part of that weight.", "These states are calculated without spin–orbit coupling, which would split Ta 5d."], "structure": {"cell": {"a": 5.119, "c": 7.969}, "sites": [["Ta", "4f", "1/3", "2/3", 0.0703], ["Rh", "2a", 0, 0, 0], ["Ga", "6h", 0.8285, 0.657, 0.25]], "relaxed_in": "r²SCAN", "starting_structure": "a calculated one from the Alexandria database"}, "values": {"filled_shells": {"Ta 5d": {"electrons_per_atom": 4.0, "centre_eV": -2.05, "lower_mark_eV": -5.6, "upper_mark_eV": -0.4}, "Rh 4d": {"electrons_per_atom": 8.3, "centre_eV": -3.1, "lower_mark_eV": -5.1, "upper_mark_eV": -1.0}, "Ga 4s": {"electrons_per_atom": 0.9, "centre_eV": -7.84, "lower_mark_eV": -10.9, "upper_mark_eV": -3.2}, "Ga 4p": {"electrons_per_atom": 2.3, "centre_eV": -4.31, "lower_mark_eV": -9.0, "upper_mark_eV": -1.2}}, "states_at_the_fermi_level_per_eV_per_atom": 0.51, "mean_states_per_eV_per_atom_in_ranges_from_the_fermi_level": {"−1.5 to 0 eV": 0.68, "−0.3 to 0 eV": 0.61, "0 to 0.3 eV": 0.41, "0 to 1.5 eV": 0.33}, "shares_at_the_fermi_level_percent": {"Ta 5d": 57, "Rh 4d": 25, "Ga 4p": 12, "Ga 4s": 1, "the rest": 4}, "states_at_the_fermi_level_per_eV_per_atom_of_its_element": {"Ta 5d": 0.87, "Rh 4d": 0.76, "Ga 4s": 0.011, "Ga 4p": 0.12}}, "ground_state": {"method": "r²SCAN", "program": "our DFT code", "energy_above_hull_meV_per_atom": 44, "magnetic_order": "none"}, "notes_on_the_results": {"notes": ["Within 1.5 eV of the Fermi level the density of states, per eV and atom and averaged over about 0.1 eV, is highest (0.88) at −0.80 eV. Within 1.5 eV of the Fermi level it is lowest (0.19) at +1.15 eV."]}, "run_times": {"this_property": ["Our DFT code, r²SCAN single point with density of states (12 atoms, 320 k-points, 2,025-point k-mesh for the density of states): 16 s on 16 vCPUs (AMD EPYC)."]}}